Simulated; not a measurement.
{"material": "amorphous Zr₀.₈Ba₀.₂O₁.₈ on GaN", "family": "amorphous insulators on GaN and silicon carbide", "design": {"channel": "GaN", "host": "Zr", "guest": "Ba", "share": 0.2, "nitrogen": 0}, "what": "one periodic stack of amorphous Zr₀.₈Ba₀.₂O₁.₈ and GaN(0001), with two interfaces", "formula": "Ba7Ga120Zr28H18N120O72", "method": "Quenched from the melt with the learned potential PET-MAD, and partly relaxed in r²SCAN with the channel's inner planes held. The barriers use this stack's line-up, HSE06 edges for the channel, and dielectric-dependent PBE0 edges for the vibrating glass. The channel is two mirrored halves, whose backs are capped with hydrogen and face each other across a gap.", "check_against_measurements": {"summary": "Barriers for holes were compared with 18 photoemission values from three groups, mostly of simple oxides on GaN. A change of insulator within one group's values was 0.63 eV off, against 1.03 eV for predicting no change, but among the metal oxides alone it was hardly better than predicting no change. Barriers for electrons failed the same check (1.6 eV off, no better than no change), and oxynitrides, the interface's own dipole and the other properties are unchecked.", "properties": {"barrier for holes": {"bar": "missed, with an error in a change of 0.63 eV, where 0.5 was allowed and predicting no change gives 1.03", "least_change_taken_as_resolved": "0.65 eV"}}, "failed": {"barrier for electrons": "an error in a change of 1.63 eV, against a bar of 0.50 and 1.60 for predicting no change"}}, "known_limit": "Against 12 measured cases on GaN and SiC, ten of this method's conduction edges were within about 0.8 eV, as often high as low. MgO's was about 3 eV too low, and that of an oxide of Al and Ti 1.5 eV too high. So a change in the barrier for electrons between insulators was no better than predicting none.", "caveats": ["By our own rule, a cell is partly crystallised if its cations' strongest Bragg peak is over half a perfect crystal's. Glassy ones have 0.15 to 0.4 of it, and some lie between.", "The hybrid's gaps of these glasses can miss those of real films by about 2 eV either way. Silica's is 9.9 eV against a measured 8.9 (Afanas'ev and Stesmans, 2000), and MgO's barriers on GaN are 2.3 eV for holes and 0.1 for electrons, against a measured 1.2 and 2.8 (Supardan and colleagues, 2019)."], "against_photoemission": "This very pair wasn't compared. In the check's ZrO₂ on GaN, the insulator's conduction edge over the channel's valence edge is 0.32 eV below one group's measured value, and the barrier for holes is 0.75 eV above one group's measured value. This design may miss by another amount.", "quench_ps": 13.8, "partly_crystallised": false, "strongest_bragg_peak_of_the_cations": 0.228, "barriers_ev": {"electrons": 2.379, "holes": 0.441}, "r2scan_gap_at_one_k_point_ev": 2.044, "largest_force_left_ev_angstrom": 0.075, "structure_from_learned_potential": {"lattice_angstrom": [[9.567, 5.524, 0.0], [-9.567, 5.524, 0.0], [0.0, 0.0, 45.737]], "sites_fractional": [["Ga", 0.0046, 0.4994, 0.6133], ["Ga", 0.169, 0.8327, 0.6156], ["Ga", 0.0023, 0.0037, 0.6124], ["Ga", 0.1687, 0.3325, 0.6132], ["Ga", 0.3342, 0.6674, 0.6138], ["Ga", 0.3375, 0.1695, 0.6132], ["Ga", 0.5005, 0.5019, 0.6136], ["Ga", 0.67, 0.8359, 0.6147], ["Ga", 0.4961, 0.9969, 0.6148], ["Ga", 0.6678, 0.3304, 0.6128], ["Ga", 0.8333, 0.6654, 0.6035], ["Ga", 0.8356, 0.165, 0.6154], ["N", 0.1677, 0.6674, 0.5996], ["N", 0.3314, 0.9997, 0.5997], ["N", 0.1708, 0.1681, 0.5991], ["N", 0.3336, 0.5007, 0.5993], ["N", 0.5015, 0.8336, 0.6003], ["N", 0.5052, 0.3377, 0.5991], ["N", 0.6668, 0.6675, 0.5988], ["N", 0.8337, 0.0, 0.5994], ["N", 0.6666, 0.1617, 0.6001], ["N", 0.8361, 0.4984, 0.5993], ["N", 0.0022, 0.8339, 0.5997], ["N", 0.001, 0.3311, 0.5994], ["Ga", 0.1672, 0.6671, 0.557], ["Ga", 0.3334, 0.0001, 0.5571], ["Ga", 0.1679, 0.1677, 0.5565], ["Ga", 0.3328, 0.5001, 0.5568], ["Ga", 0.5, 0.8337, 0.5573], ["Ga", 0.5005, 0.334, 0.5567], ["Ga", 0.6639, 0.6669, 0.5556], ["Ga", 0.8328, 0.0003, 0.5569], ["Ga", 0.6666, 0.1647, 0.5573], ["Ga", 0.8337, 0.4971, 0.5555], ["Ga", 0.0035, 0.8362, 0.5559], ["Ga", 1.0, 0.3322, 0.5569], ["N", 0.0, 0.5, 0.5427], ["N", 0.1667, 0.8333, 0.5427], ["N", 0.0, 0.0, 0.5427], ["N", 0.1667, 0.3333, 0.5427], ["N", 0.3333, 0.6667, 0.5427], ["N", 0.3333, 0.1667, 0.5427], ["N", 0.5, 0.5, 0.5427], ["N", 0.6667, 0.8333, 0.5427], ["N", 0.5, 0.0, 0.5427], ["N", 0.6667, 0.3333, 0.5427], ["N", 0.8333, 0.6667, 0.5427], ["N", 0.8333, 0.1667, 0.5427], ["Ga", 0.0, 0.5, 0.4999], ["Ga", 0.1667, 0.8333, 0.4999], ["Ga", 0.0, 0.0, 0.4999], ["Ga", 0.1667, 0.3333, 0.4999], ["Ga", 0.3333, 0.6667, 0.4999], ["Ga", 0.3333, 0.1667, 0.4999], ["Ga", 0.5, 0.5, 0.4999], ["Ga", 0.6667, 0.8333, 0.4999], ["Ga", 0.5, 0.0, 0.4999], ["Ga", 0.6667, 0.3333, 0.4999], ["Ga", 0.8333, 0.6667, 0.4999], ["Ga", 0.8333, 0.1667, 0.4999], ["N", 0.1667, 0.6667, 0.4859], ["N", 0.3333, 1.0, 0.4859], ["N", 0.1667, 0.1667, 0.4859], ["N", 0.3333, 0.5, 0.4859], ["N", 0.5, 0.8333, 0.4859], ["N", 0.5, 0.3333, 0.4859], ["N", 0.6667, 0.6667, 0.4859], ["N", 0.8333, 1.0, 0.4859], ["N", 0.6667, 0.1667, 0.4859], ["N", 0.8333, 0.5, 0.4859], ["N", 0.0, 0.8333, 0.4859], ["N", 1.0, 0.3333, 0.4859], ["Ga", 0.1667, 0.6667, 0.4431], ["Ga", 0.3333, 1.0, 0.4431], ["Ga", 0.1667, 0.1667, 0.4431], ["Ga", 0.3333, 0.5, 0.4431], ["Ga", 0.5, 0.8333, 0.4431], ["Ga", 0.5, 0.3333, 0.4431], ["Ga", 0.6667, 0.6667, 0.4431], ["Ga", 0.8333, 1.0, 0.4431], ["Ga", 0.6667, 0.1667, 0.4431], ["Ga", 0.8333, 0.5, 0.4431], ["Ga", 0.0, 0.8333, 0.4431], ["Ga", 1.0, 0.3333, 0.4431], ["N", 0.0, 0.5, 0.4291], ["N", 0.1667, 0.8333, 0.4291], ["N", 0.0, 0.0, 0.4291], ["N", 0.1667, 0.3333, 0.4291], ["N", 0.3333, 0.6667, 0.4291], ["N", 0.3333, 0.1667, 0.4291], ["N", 0.5, 0.5, 0.4291], ["N", 0.6667, 0.8333, 0.4291], ["N", 0.5, 0.0, 0.4291], ["N", 0.6667, 0.3333, 0.4291], ["N", 0.8333, 0.6667, 0.4291], ["N", 0.8333, 0.1667, 0.4291], ["Ga", 0.0, 0.5, 0.3863], ["Ga", 0.1667, 0.8333, 0.3863], ["Ga", 0.0, 0.0, 0.3863], ["Ga", 0.1667, 0.3333, 0.3863], ["Ga", 0.3333, 0.6667, 0.3863], ["Ga", 0.3333, 0.1667, 0.3863], ["Ga", 0.5, 0.5, 0.3863], ["Ga", 0.6667, 0.8333, 0.3863], ["Ga", 0.5, 0.0, 0.3863], ["Ga", 0.6667, 0.3333, 0.3863], ["Ga", 0.8333, 0.6667, 0.3863], ["Ga", 0.8333, 0.1667, 0.3863], ["N", 0.1667, 0.6667, 0.3723], ["N", 0.3333, 1.0, 0.3723], ["N", 0.1667, 0.1667, 0.3723], ["N", 0.3333, 0.5, 0.3723], ["N", 0.5, 0.8333, 0.3723], ["N", 0.5, 0.3333, 0.3723], ["N", 0.6667, 0.6667, 0.3723], ["N", 0.8333, 1.0, 0.3723], ["N", 0.6667, 0.1667, 0.3723], ["N", 0.8333, 0.5, 0.3723], ["N", 0.0, 0.8333, 0.3723], ["N", 1.0, 0.3333, 0.3723], ["H", 0.3333, 1.0, 0.35], ["H", 0.1667, 0.1667, 0.35], ["H", 0.3333, 0.5, 0.35], ["H", 0.5, 0.8333, 0.35], ["H", 0.6667, 0.6667, 0.35], ["H", 0.6667, 0.1667, 0.35], ["H", 0.8333, 0.5, 0.35], ["H", 0.0, 0.8333, 0.35], ["H", 1.0, 0.3333, 0.35], ["Ga", 0.9971, 0.4992, 0.9999], ["Ga", 0.1673, 0.8352, 0.0071], ["Ga", 0.9991, 0.0046, 0.9992], ["Ga", 0.1674, 0.3379, 0.0008], ["Ga", 0.34, 0.671, 0.9995], ["Ga", 0.3327, 0.1726, 0.9992], ["Ga", 0.5035, 0.504, 0.9992], ["Ga", 0.6694, 0.8309, 0.0011], ["Ga", 0.5047, 0.0011, 0.9992], ["Ga", 0.6655, 0.3361, 0.9989], ["Ga", 0.8323, 0.6664, 0.999], ["Ga", 0.834, 0.1686, 0.9998], ["N", 0.168, 0.667, 0.0134], ["N", 0.336, 0.004, 0.0126], ["N", 0.1659, 0.1691, 0.014], ["N", 0.3367, 0.5041, 0.0139], ["N", 0.5019, 0.8355, 0.0145], ["N", 0.5003, 0.335, 0.0137], ["N", 0.6685, 0.6652, 0.015], ["N", 0.8325, 0.0018, 0.0143], ["N", 0.6667, 0.1696, 0.0133], ["N", 0.8335, 0.5008, 0.0139], ["N", 1.0, 0.8363, 0.0132], ["N", 0.0003, 0.3355, 0.0144], ["Ga", 0.1669, 0.6646, 0.0573], ["Ga", 0.336, 0.0028, 0.057], ["Ga", 0.1666, 0.167, 0.0566], ["Ga", 0.3345, 0.5006, 0.0566], ["Ga", 0.5004, 0.8336, 0.0568], ["Ga", 0.5007, 0.3342, 0.0564], ["Ga", 0.6664, 0.6659, 0.057], ["Ga", 0.833, 0.0005, 0.0567], ["Ga", 0.6672, 0.1676, 0.0562], ["Ga", 0.8329, 0.4998, 0.0564], ["Ga", 0.9977, 0.8335, 0.0571], ["Ga", 0.9999, 0.3332, 0.0568], ["N", 0.0, 0.5, 0.0708], ["N", 0.1667, 0.8333, 0.0708], ["N", 0.0, 0.0, 0.0708], ["N", 0.1667, 0.3333, 0.0708], ["N", 0.3333, 0.6667, 0.0708], ["N", 0.3333, 0.1667, 0.0708], ["N", 0.5, 0.5, 0.0708], ["N", 0.6667, 0.8333, 0.0708], ["N", 0.5, 0.0, 0.0708], ["N", 0.6667, 0.3333, 0.0708], ["N", 0.8333, 0.6667, 0.0708], ["N", 0.8333, 0.1667, 0.0708], ["Ga", 0.0, 0.5, 0.1136], ["Ga", 0.1667, 0.8333, 0.1136], ["Ga", 0.0, 0.0, 0.1136], ["Ga", 0.1667, 0.3333, 0.1136], ["Ga", 0.3333, 0.6667, 0.1136], ["Ga", 0.3333, 0.1667, 0.1136], ["Ga", 0.5, 0.5, 0.1136], ["Ga", 0.6667, 0.8333, 0.1136], ["Ga", 0.5, 0.0, 0.1136], ["Ga", 0.6667, 0.3333, 0.1136], ["Ga", 0.8333, 0.6667, 0.1136], ["Ga", 0.8333, 0.1667, 0.1136], ["N", 0.1667, 0.6667, 0.1276], ["N", 0.3333, 1.0, 0.1276], ["N", 0.1667, 0.1667, 0.1276], ["N", 0.3333, 0.5, 0.1276], ["N", 0.5, 0.8333, 0.1276], ["N", 0.5, 0.3333, 0.1276], ["N", 0.6667, 0.6667, 0.1276], ["N", 0.8333, 1.0, 0.1276], ["N", 0.6667, 0.1667, 0.1276], ["N", 0.8333, 0.5, 0.1276], ["N", 0.0, 0.8333, 0.1276], ["N", 1.0, 0.3333, 0.1276], ["Ga", 0.1667, 0.6667, 0.1704], ["Ga", 0.3333, 1.0, 0.1704], ["Ga", 0.1667, 0.1667, 0.1704], ["Ga", 0.3333, 0.5, 0.1704], ["Ga", 0.5, 0.8333, 0.1704], ["Ga", 0.5, 0.3333, 0.1704], ["Ga", 0.6667, 0.6667, 0.1704], ["Ga", 0.8333, 1.0, 0.1704], ["Ga", 0.6667, 0.1667, 0.1704], ["Ga", 0.8333, 0.5, 0.1704], ["Ga", 0.0, 0.8333, 0.1704], ["Ga", 1.0, 0.3333, 0.1704], ["N", 0.0, 0.5, 0.1843], ["N", 0.1667, 0.8333, 0.1843], ["N", 0.0, 0.0, 0.1843], ["N", 0.1667, 0.3333, 0.1843], ["N", 0.3333, 0.6667, 0.1843], ["N", 0.3333, 0.1667, 0.1843], ["N", 0.5, 0.5, 0.1843], ["N", 0.6667, 0.8333, 0.1843], ["N", 0.5, 0.0, 0.1843], ["N", 0.6667, 0.3333, 0.1843], ["N", 0.8333, 0.6667, 0.1843], ["N", 0.8333, 0.1667, 0.1843], ["Ga", 0.0, 0.5, 0.2271], ["Ga", 0.1667, 0.8333, 0.2271], ["Ga", 0.0, 0.0, 0.2271], ["Ga", 0.1667, 0.3333, 0.2271], ["Ga", 0.3333, 0.6667, 0.2271], ["Ga", 0.3333, 0.1667, 0.2271], ["Ga", 0.5, 0.5, 0.2271], ["Ga", 0.6667, 0.8333, 0.2271], ["Ga", 0.5, 0.0, 0.2271], ["Ga", 0.6667, 0.3333, 0.2271], ["Ga", 0.8333, 0.6667, 0.2271], ["Ga", 0.8333, 0.1667, 0.2271], ["N", 0.1667, 0.6667, 0.2411], ["N", 0.3333, 1.0, 0.2411], ["N", 0.1667, 0.1667, 0.2411], ["N", 0.3333, 0.5, 0.2411], ["N", 0.5, 0.8333, 0.2411], ["N", 0.5, 0.3333, 0.2411], ["N", 0.6667, 0.6667, 0.2411], ["N", 0.8333, 1.0, 0.2411], ["N", 0.6667, 0.1667, 0.2411], ["N", 0.8333, 0.5, 0.2411], ["N", 0.0, 0.8333, 0.2411], ["N", 1.0, 0.3333, 0.2411], ["H", 0.3333, 1.0, 0.2634], ["H", 0.1667, 0.1667, 0.2634], ["H", 0.3333, 0.5, 0.2634], ["H", 0.5, 0.8333, 0.2634], ["H", 0.6667, 0.6667, 0.2634], ["H", 0.6667, 0.1667, 0.2634], ["H", 0.8333, 0.5, 0.2634], ["H", 0.0, 0.8333, 0.2634], ["H", 1.0, 0.3333, 0.2634], ["O", 0.0698, 0.9916, 0.7692], ["Zr", 0.094, 0.3302, 0.875], ["Zr", 0.7465, 0.0758, 0.8733], ["O", 0.4362, 0.3221, 0.8152], ["Zr", 0.37, 0.9854, 0.8411], ["O", 0.6736, 0.817, 0.6541], ["O", 0.2125, 0.2627, 0.8551], ["O", 0.8255, 0.501, 0.908], ["O", 0.3703, 0.0011, 0.8], ["Zr", 0.9497, 0.1199, 0.9304], ["O", 0.6733, 0.1868, 0.7035], ["O", 0.9989, 0.4961, 0.9592], ["O", 0.0059, 0.48, 0.6533], ["O", 0.8607, 0.6706, 0.7462], ["Zr", 0.7853, 0.3952, 0.8615], ["Zr", 0.1747, 0.535, 0.9353], ["O", 0.1594, 0.6505, 0.9044], ["Zr", 0.0069, 0.1411, 0.6821], ["O", 0.1702, 0.4984, 0.8504], ["O", 0.1698, 0.637, 0.7059], ["O", 0.6503, 0.6656, 0.7087], ["Zr", 0.0122, 0.6282, 0.734], ["O", 0.9831, 0.0185, 0.9601], ["Zr", 0.1671, 0.0351, 0.7308], ["O", 0.1986, 0.197, 0.702], ["O", 0.5009, 0.4917, 0.9585], ["O", 0.7037, 0.8855, 0.8479], ["O", 0.9458, 0.5779, 0.8548], ["O", 0.3268, 0.6646, 0.6546], ["Ba", 0.9363, 0.3146, 0.796], ["O", 0.3271, 0.1688, 0.7558], ["Zr", 0.3492, 0.6554, 0.8671], ["O", 0.0063, 0.0112, 0.6519], ["O", 0.4754, 0.3664, 0.906], ["O", 0.7074, 0.2259, 0.897], ["O", 0.7491, 0.3679, 0.8185], ["Ba", 0.8969, 0.7746, 0.6794], ["O", 0.326, 0.1885, 0.9595], ["O", 0.3616, 0.0326, 0.7068], ["O", 0.3692, 0.144, 0.8665], ["O", 0.6925, 0.6727, 0.9006], ["Zr", 0.5512, 0.8557, 0.937], ["Ba", 0.7786, 0.851, 0.7588], ["O", 0.4762, 0.5785, 0.8558], ["Zr", 0.821, 0.34, 0.9333], ["O", 0.9522, 0.9895, 0.7118], ["Zr", 0.3695, 0.3525, 0.6808], ["Zr", 0.3211, 0.3375, 0.9351], ["O", 0.9955, 0.3321, 0.9143], ["O", 0.1517, 0.0228, 0.8287], ["O", 0.6424, 0.4672, 0.855], ["O", 0.4927, 0.5188, 0.6533], ["Zr", 0.0465, 0.7298, 0.886], ["O", 0.9475, 0.093, 0.8795], ["Zr", 0.2943, 0.8394, 0.6878], ["Ba", 0.3359, 0.5452, 0.7647], ["O", 0.461, 0.9911, 0.6549], ["Zr", 0.7168, 0.7053, 0.8571], ["O", 0.1796, 0.3296, 0.6545], ["Zr", 0.2342, 0.1667, 0.7947], ["Ba", 0.5401, 0.1095, 0.7564], ["O", 0.8599, 0.1727, 0.6556], ["Zr", 0.1719, 0.4961, 0.679], ["Zr", 0.6689, 0.5003, 0.7329], ["O", 0.2743, 0.4756, 0.9041], ["O", 0.4592, 0.8177, 0.7033], ["O", 0.342, 0.6818, 0.9586], ["O", 0.652, 0.7975, 0.9621], ["O", 0.6872, 0.3793, 0.7635], ["O", 0.1797, 0.3653, 0.9605], ["O", 0.9317, 0.824, 0.8637], ["O", 0.686, 0.3148, 0.6524], ["O", 0.5673, 0.5272, 0.7653], ["Zr", 0.5899, 0.9038, 0.814], ["O", 0.1674, 0.2941, 0.7876], ["O", 0.3762, 0.208, 0.6526], ["Zr", 0.8392, 0.3287, 0.6817], ["O", 0.1522, 0.1923, 0.9111], ["O", 0.8457, 0.1904, 0.9595], ["O", 0.3966, 0.7973, 0.8355], ["O", 0.8211, 0.6558, 0.9597], ["Zr", 0.4275, 0.3583, 0.8611], ["Zr", 0.5137, 0.1663, 0.679], ["O", 0.5856, 0.0559, 0.8477], ["O", 0.1212, 0.8341, 0.7181], ["O", 0.19, 0.8191, 0.8553], ["O", 0.3426, 0.5059, 0.7011], ["O", 0.7512, 0.6611, 0.8142], ["O", 0.8522, 0.4926, 0.7063], ["O", 0.5101, 0.9874, 0.9589], ["O", 0.7225, 0.0583, 0.7883], ["O", 0.7384, 0.0015, 0.915], ["O", 0.1395, 0.9306, 0.9022], ["Ba", 0.4111, 0.0852, 0.9193], ["O", 0.0672, 0.575, 0.769], ["Zr", 0.1068, 0.0396, 0.871], ["Zr", 0.6372, 0.4548, 0.8017], ["Zr", 0.6786, 0.5437, 0.9313], ["O", 0.5354, 0.7675, 0.7835], ["O", 0.523, 0.3444, 0.7028], ["O", 0.8907, 0.2704, 0.8552], ["O", 0.4547, 0.8048, 0.8986], ["Ba", 0.0294, 0.7604, 0.8083], ["Zr", 0.5231, 0.7002, 0.6829], ["O", 0.1578, 0.8182, 0.6553], ["O", 0.0095, 0.3248, 0.7008], ["O", 0.6716, 0.3446, 0.9578]]}, "structure_after_r2scan": {"lattice_angstrom": [[9.567, 5.524, 0.0], [-9.567, 5.524, 0.0], [0.0, 0.0, 45.737]], "sites_fractional": [["Ga", 0.0046, 0.4993, 0.6134], ["Ga", 0.1687, 0.8326, 0.6158], ["Ga", 0.0022, 0.0041, 0.6128], ["Ga", 0.1684, 0.3326, 0.6137], ["Ga", 0.3336, 0.6671, 0.614], ["Ga", 0.3369, 0.1695, 0.6134], ["Ga", 0.5, 0.5016, 0.6139], ["Ga", 0.6698, 0.8359, 0.6149], ["Ga", 0.4957, 0.997, 0.615], ["Ga", 0.6674, 0.3305, 0.6129], ["Ga", 0.8333, 0.6655, 0.6039], ["Ga", 0.8354, 0.1652, 0.6156], ["N", 0.1677, 0.6676, 0.5995], ["N", 0.3313, 0.0001, 0.5998], ["N", 0.1706, 0.1684, 0.5992], ["N", 0.3333, 0.5006, 0.5994], ["N", 0.5012, 0.8336, 0.6004], ["N", 0.5048, 0.3376, 0.5992], ["N", 0.6665, 0.6673, 0.5989], ["N", 0.8337, 0.0002, 0.5994], ["N", 0.6665, 0.1621, 0.6002], ["N", 0.836, 0.4984, 0.5993], ["N", 0.0021, 0.8344, 0.5997], ["N", 0.001, 0.3311, 0.5994], ["Ga", 0.1673, 0.6671, 0.5571], ["Ga", 0.3334, 0.0002, 0.5573], ["Ga", 0.1679, 0.1678, 0.5568], ["Ga", 0.3326, 0.5, 0.557], ["Ga", 0.4999, 0.8338, 0.5575], ["Ga", 0.5004, 0.334, 0.5569], ["Ga", 0.6638, 0.6669, 0.5559], ["Ga", 0.8329, 0.0005, 0.5572], ["Ga", 0.6666, 0.1647, 0.5575], ["Ga", 0.8338, 0.4971, 0.5558], ["Ga", 0.0035, 0.8364, 0.5561], ["Ga", 0.0001, 0.3321, 0.5571], ["N", 0.0, 0.5, 0.5427], ["N", 0.1667, 0.8333, 0.5427], ["N", 0.0, 0.0, 0.5427], ["N", 0.1667, 0.3333, 0.5427], ["N", 0.3333, 0.6667, 0.5427], ["N", 0.3333, 0.1667, 0.5427], ["N", 0.5, 0.5, 0.5427], ["N", 0.6667, 0.8333, 0.5427], ["N", 0.5, 0.0, 0.5427], ["N", 0.6667, 0.3333, 0.5427], ["N", 0.8333, 0.6667, 0.5427], ["N", 0.8333, 0.1667, 0.5427], ["Ga", 0.0, 0.5, 0.4999], ["Ga", 0.1667, 0.8333, 0.4999], ["Ga", 0.0, 0.0, 0.4999], ["Ga", 0.1667, 0.3333, 0.4999], ["Ga", 0.3333, 0.6667, 0.4999], ["Ga", 0.3333, 0.1667, 0.4999], ["Ga", 0.5, 0.5, 0.4999], ["Ga", 0.6667, 0.8333, 0.4999], ["Ga", 0.5, 0.0, 0.4999], ["Ga", 0.6667, 0.3333, 0.4999], ["Ga", 0.8333, 0.6667, 0.4999], ["Ga", 0.8333, 0.1667, 0.4999], ["N", 0.1667, 0.6667, 0.4859], ["N", 0.3333, 1.0, 0.4859], ["N", 0.1667, 0.1667, 0.4859], ["N", 0.3333, 0.5, 0.4859], ["N", 0.5, 0.8333, 0.4859], ["N", 0.5, 0.3333, 0.4859], ["N", 0.6667, 0.6667, 0.4859], ["N", 0.8333, 1.0, 0.4859], ["N", 0.6667, 0.1667, 0.4859], ["N", 0.8333, 0.5, 0.4859], ["N", 0.0, 0.8333, 0.4859], ["N", 1.0, 0.3333, 0.4859], ["Ga", 0.1667, 0.6667, 0.4431], ["Ga", 0.3333, 1.0, 0.4431], ["Ga", 0.1667, 0.1667, 0.4431], ["Ga", 0.3333, 0.5, 0.4431], ["Ga", 0.5, 0.8333, 0.4431], ["Ga", 0.5, 0.3333, 0.4431], ["Ga", 0.6667, 0.6667, 0.4431], ["Ga", 0.8333, 1.0, 0.4431], ["Ga", 0.6667, 0.1667, 0.4431], ["Ga", 0.8333, 0.5, 0.4431], ["Ga", 0.0, 0.8333, 0.4431], ["Ga", 1.0, 0.3333, 0.4431], ["N", 0.0, 0.5, 0.4291], ["N", 0.1667, 0.8333, 0.4291], ["N", 0.0, 0.0, 0.4291], ["N", 0.1667, 0.3333, 0.4291], ["N", 0.3333, 0.6667, 0.4291], ["N", 0.3333, 0.1667, 0.4291], ["N", 0.5, 0.5, 0.4291], ["N", 0.6667, 0.8333, 0.4291], ["N", 0.5, 0.0, 0.4291], ["N", 0.6667, 0.3333, 0.4291], ["N", 0.8333, 0.6667, 0.4291], ["N", 0.8333, 0.1667, 0.4291], ["Ga", 0.0, 0.5, 0.3863], ["Ga", 0.1667, 0.8333, 0.3863], ["Ga", 0.0, 0.0, 0.3863], ["Ga", 0.1667, 0.3333, 0.3863], ["Ga", 0.3333, 0.6667, 0.3863], ["Ga", 0.3333, 0.1667, 0.3863], ["Ga", 0.5, 0.5, 0.3863], ["Ga", 0.6667, 0.8333, 0.3863], ["Ga", 0.5, 0.0, 0.3863], ["Ga", 0.6667, 0.3333, 0.3863], ["Ga", 0.8333, 0.6667, 0.3863], ["Ga", 0.8333, 0.1667, 0.3863], ["N", 0.1667, 0.6667, 0.3723], ["N", 0.3333, 1.0, 0.3723], ["N", 0.1667, 0.1667, 0.3723], ["N", 0.3333, 0.5, 0.3723], ["N", 0.5, 0.8333, 0.3723], ["N", 0.5, 0.3333, 0.3723], ["N", 0.6667, 0.6667, 0.3723], ["N", 0.8333, 1.0, 0.3723], ["N", 0.6667, 0.1667, 0.3723], ["N", 0.8333, 0.5, 0.3723], ["N", 0.0, 0.8333, 0.3723], ["N", 1.0, 0.3333, 0.3723], ["H", 0.3333, 1.0, 0.35], ["H", 0.1667, 0.1667, 0.35], ["H", 0.3333, 0.5, 0.35], ["H", 0.5, 0.8333, 0.35], ["H", 0.6667, 0.6667, 0.35], ["H", 0.6667, 0.1667, 0.35], ["H", 0.8333, 0.5, 0.35], ["H", 0.0, 0.8333, 0.35], ["H", 1.0, 0.3333, 0.35], ["Ga", 0.9959, 0.4971, 0.9996], ["Ga", 0.1657, 0.8336, 0.0067], ["Ga", 0.9976, 0.0033, 0.9991], ["Ga", 0.1664, 0.3362, 0.0008], ["Ga", 0.3375, 0.6686, 0.9996], ["Ga", 0.3316, 0.1705, 0.9992], ["Ga", 0.5017, 0.502, 0.9986], ["Ga", 0.6676, 0.8289, 0.0012], ["Ga", 0.5032, 0.9989, 0.9992], ["Ga", 0.6643, 0.334, 0.9986], ["Ga", 0.8296, 0.6638, 0.9986], ["Ga", 0.8326, 0.1665, 0.9995], ["N", 0.166, 0.6655, 0.0135], ["N", 0.3347, 0.0022, 0.0129], ["N", 0.165, 0.1677, 0.0141], ["N", 0.3356, 0.5024, 0.014], ["N", 0.5001, 0.8334, 0.0147], ["N", 0.4995, 0.3337, 0.0136], ["N", 0.6665, 0.6628, 0.015], ["N", 0.831, 0.0001, 0.0143], ["N", 0.6656, 0.1678, 0.0133], ["N", 0.8324, 0.499, 0.0138], ["N", 0.9979, 0.8342, 0.013], ["N", 0.999, 0.3335, 0.0144], ["Ga", 0.1666, 0.6644, 0.0571], ["Ga", 0.3359, 0.0026, 0.0568], ["Ga", 0.1664, 0.167, 0.0564], ["Ga", 0.3345, 0.5003, 0.0564], ["Ga", 0.5002, 0.8334, 0.0567], ["Ga", 0.5007, 0.3343, 0.0561], ["Ga", 0.666, 0.6654, 0.0568], ["Ga", 0.8327, 0.0004, 0.0566], ["Ga", 0.6671, 0.1675, 0.056], ["Ga", 0.8327, 0.4996, 0.0562], ["Ga", 0.9972, 0.8332, 0.0568], ["Ga", 0.9997, 0.3329, 0.0566], ["N", 0.0, 0.5, 0.0708], ["N", 0.1667, 0.8333, 0.0708], ["N", 0.0, 0.0, 0.0708], ["N", 0.1667, 0.3333, 0.0708], ["N", 0.3333, 0.6667, 0.0708], ["N", 0.3333, 0.1667, 0.0708], ["N", 0.5, 0.5, 0.0708], ["N", 0.6667, 0.8333, 0.0708], ["N", 0.5, 0.0, 0.0708], ["N", 0.6667, 0.3333, 0.0708], ["N", 0.8333, 0.6667, 0.0708], ["N", 0.8333, 0.1667, 0.0708], ["Ga", 0.0, 0.5, 0.1136], ["Ga", 0.1667, 0.8333, 0.1136], ["Ga", 0.0, 0.0, 0.1136], ["Ga", 0.1667, 0.3333, 0.1136], ["Ga", 0.3333, 0.6667, 0.1136], ["Ga", 0.3333, 0.1667, 0.1136], ["Ga", 0.5, 0.5, 0.1136], ["Ga", 0.6667, 0.8333, 0.1136], ["Ga", 0.5, 0.0, 0.1136], ["Ga", 0.6667, 0.3333, 0.1136], ["Ga", 0.8333, 0.6667, 0.1136], ["Ga", 0.8333, 0.1667, 0.1136], ["N", 0.1667, 0.6667, 0.1276], ["N", 0.3333, 1.0, 0.1276], ["N", 0.1667, 0.1667, 0.1276], ["N", 0.3333, 0.5, 0.1276], ["N", 0.5, 0.8333, 0.1276], ["N", 0.5, 0.3333, 0.1276], ["N", 0.6667, 0.6667, 0.1276], ["N", 0.8333, 1.0, 0.1276], ["N", 0.6667, 0.1667, 0.1276], ["N", 0.8333, 0.5, 0.1276], ["N", 0.0, 0.8333, 0.1276], ["N", 1.0, 0.3333, 0.1276], ["Ga", 0.1667, 0.6667, 0.1704], ["Ga", 0.3333, 1.0, 0.1704], ["Ga", 0.1667, 0.1667, 0.1704], ["Ga", 0.3333, 0.5, 0.1704], ["Ga", 0.5, 0.8333, 0.1704], ["Ga", 0.5, 0.3333, 0.1704], ["Ga", 0.6667, 0.6667, 0.1704], ["Ga", 0.8333, 1.0, 0.1704], ["Ga", 0.6667, 0.1667, 0.1704], ["Ga", 0.8333, 0.5, 0.1704], ["Ga", 0.0, 0.8333, 0.1704], ["Ga", 1.0, 0.3333, 0.1704], ["N", 0.0, 0.5, 0.1843], ["N", 0.1667, 0.8333, 0.1843], ["N", 0.0, 0.0, 0.1843], ["N", 0.1667, 0.3333, 0.1843], ["N", 0.3333, 0.6667, 0.1843], ["N", 0.3333, 0.1667, 0.1843], ["N", 0.5, 0.5, 0.1843], ["N", 0.6667, 0.8333, 0.1843], ["N", 0.5, 0.0, 0.1843], ["N", 0.6667, 0.3333, 0.1843], ["N", 0.8333, 0.6667, 0.1843], ["N", 0.8333, 0.1667, 0.1843], ["Ga", 0.0, 0.5, 0.2271], ["Ga", 0.1667, 0.8333, 0.2271], ["Ga", 0.0, 0.0, 0.2271], ["Ga", 0.1667, 0.3333, 0.2271], ["Ga", 0.3333, 0.6667, 0.2271], ["Ga", 0.3333, 0.1667, 0.2271], ["Ga", 0.5, 0.5, 0.2271], ["Ga", 0.6667, 0.8333, 0.2271], ["Ga", 0.5, 0.0, 0.2271], ["Ga", 0.6667, 0.3333, 0.2271], ["Ga", 0.8333, 0.6667, 0.2271], ["Ga", 0.8333, 0.1667, 0.2271], ["N", 0.1667, 0.6667, 0.2411], ["N", 0.3333, 1.0, 0.2411], ["N", 0.1667, 0.1667, 0.2411], ["N", 0.3333, 0.5, 0.2411], ["N", 0.5, 0.8333, 0.2411], ["N", 0.5, 0.3333, 0.2411], ["N", 0.6667, 0.6667, 0.2411], ["N", 0.8333, 1.0, 0.2411], ["N", 0.6667, 0.1667, 0.2411], ["N", 0.8333, 0.5, 0.2411], ["N", 0.0, 0.8333, 0.2411], ["N", 1.0, 0.3333, 0.2411], ["H", 0.3333, 1.0, 0.2634], ["H", 0.1667, 0.1667, 0.2634], ["H", 0.3333, 0.5, 0.2634], ["H", 0.5, 0.8333, 0.2634], ["H", 0.6667, 0.6667, 0.2634], ["H", 0.6667, 0.1667, 0.2634], ["H", 0.8333, 0.5, 0.2634], ["H", 0.0, 0.8333, 0.2634], ["H", 1.0, 0.3333, 0.2634], ["O", 0.0589, 0.9937, 0.7695], ["Zr", 0.0827, 0.3116, 0.8745], ["Zr", 0.7345, 0.0617, 0.8728], ["O", 0.4245, 0.3054, 0.8154], ["Zr", 0.3528, 0.972, 0.8412], ["O", 0.6728, 0.8173, 0.6541], ["O", 0.1984, 0.2421, 0.853], ["O", 0.825, 0.5002, 0.9082], ["O", 0.4157, 0.9761, 0.8007], ["Zr", 0.9413, 0.1087, 0.9297], ["O", 0.6721, 0.1867, 0.7029], ["O", 0.9979, 0.4913, 0.9592], ["O", 0.0054, 0.4822, 0.6532], ["O", 0.8552, 0.6722, 0.7461], ["Zr", 0.7737, 0.3821, 0.8614], ["Zr", 0.1724, 0.5286, 0.9348], ["O", 0.1458, 0.6365, 0.9039], ["Zr", 0.0058, 0.143, 0.6823], ["O", 0.1589, 0.4805, 0.8506], ["O", 0.1664, 0.6381, 0.7062], ["O", 0.6446, 0.6672, 0.7092], ["Zr", 0.0069, 0.6297, 0.7341], ["O", 0.9793, 0.0149, 0.9603], ["Zr", 0.1599, 0.0342, 0.7318], ["O", 0.1971, 0.1994, 0.703], ["O", 0.495, 0.4851, 0.9582], ["O", 0.6849, 0.8781, 0.847], ["O", 0.934, 0.5661, 0.8544], ["O", 0.3247, 0.6642, 0.6545], ["Ba", 0.929, 0.3113, 0.796], ["O", 0.3202, 0.1576, 0.7582], ["Zr", 0.3376, 0.6383, 0.8677], ["O", 0.006, 0.0126, 0.6522], ["O", 0.4705, 0.3596, 0.9062], ["O", 0.7045, 0.2249, 0.8977], ["O", 0.7353, 0.352, 0.8185], ["Ba", 0.8912, 0.7752, 0.6802], ["O", 0.3222, 0.1808, 0.9596], ["O", 0.3603, 0.0346, 0.7066], ["O", 0.3544, 0.1294, 0.8684], ["O", 0.691, 0.668, 0.8996], ["Zr", 0.5446, 0.8471, 0.9374], ["Ba", 0.7697, 0.8547, 0.7602], ["O", 0.4662, 0.5632, 0.856], ["Zr", 0.819, 0.3353, 0.9331], ["O", 0.949, 0.9917, 0.7118], ["Zr", 0.367, 0.353, 0.6812], ["Zr", 0.3143, 0.3279, 0.9349], ["O", 0.9897, 0.3202, 0.9144], ["O", 0.1719, 0.0104, 0.8267], ["O", 0.6286, 0.449, 0.8547], ["O", 0.4924, 0.5191, 0.6535], ["Zr", 0.0263, 0.7113, 0.8873], ["O", 0.9394, 0.0776, 0.8797], ["Zr", 0.2908, 0.8411, 0.6881], ["Ba", 0.3248, 0.5444, 0.7642], ["O", 0.4601, 0.993, 0.6547], ["Zr", 0.703, 0.7037, 0.8559], ["O", 0.1785, 0.3313, 0.6547], ["Zr", 0.222, 0.1657, 0.7952], ["Ba", 0.5415, 0.1138, 0.7553], ["O", 0.8582, 0.174, 0.6556], ["Zr", 0.1702, 0.4986, 0.6794], ["Zr", 0.6626, 0.5016, 0.7339], ["O", 0.2656, 0.4619, 0.9041], ["O", 0.4557, 0.8192, 0.7029], ["O", 0.335, 0.6751, 0.9591], ["O", 0.648, 0.7921, 0.9626], ["O", 0.6869, 0.3816, 0.7636], ["O", 0.178, 0.3609, 0.9606], ["O", 0.9225, 0.819, 0.861], ["O", 0.6842, 0.3194, 0.6526], ["O", 0.5523, 0.5151, 0.7657], ["Zr", 0.5623, 0.9064, 0.8117], ["O", 0.1575, 0.2941, 0.7869], ["O", 0.3728, 0.2083, 0.6528], ["Zr", 0.8375, 0.3317, 0.6817], ["O", 0.147, 0.1824, 0.9105], ["O", 0.8402, 0.1834, 0.9593], ["O", 0.3812, 0.7853, 0.8389], ["O", 0.8126, 0.6476, 0.9596], ["Zr", 0.417, 0.3445, 0.8613], ["Zr", 0.5115, 0.1675, 0.6789], ["O", 0.5653, 0.0461, 0.8525], ["O", 0.1184, 0.8362, 0.7186], ["O", 0.1748, 0.8135, 0.8574], ["O", 0.3405, 0.5078, 0.7009], ["O", 0.7362, 0.6482, 0.8145], ["O", 0.8493, 0.4933, 0.7062], ["O", 0.5032, 0.9795, 0.9593], ["O", 0.7173, 0.054, 0.7878], ["O", 0.7279, 0.9936, 0.9149], ["O", 0.114, 0.9115, 0.904], ["Ba", 0.4107, 0.0806, 0.9193], ["O", 0.0603, 0.5758, 0.7693], ["Zr", 0.0995, 0.0208, 0.8706], ["Zr", 0.6251, 0.4423, 0.8023], ["Zr", 0.6727, 0.538, 0.9305], ["O", 0.5239, 0.7621, 0.7839], ["O", 0.5196, 0.3444, 0.7032], ["O", 0.8797, 0.2555, 0.855], ["O", 0.4417, 0.7779, 0.9007], ["Ba", 0.0097, 0.744, 0.8093], ["Zr", 0.521, 0.702, 0.683], ["O", 0.1555, 0.8187, 0.6552], ["O", 0.0078, 0.3269, 0.7007], ["O", 0.6686, 0.3381, 0.9578]]}, "definitions": "The barrier for holes is the channel's valence edge less the insulator's, and that for electrons is the insulator's conduction edge less the channel's. By our own rule, the glass's valence edge passes over one filled level for every 20 anions, which in oxides usually puts it 0.2 to 0.7 eV under the highest, and with nitrogen can put it further. Its conduction edge passes over up to as many empty levels that are spread over fewer than ten atoms.", "run_times": ["r²SCAN and HSE06 on the channel's crystal (4 atoms): 11 s on 16 vCPUs (Intel Xeon).", "melt, quench and vibrations of the glass with PET-MAD, 6 runs (98 atoms): 1,676 to 2,927 s each on 4 vCPUs (AMD EPYC).", "r²SCAN relaxation of the glass in the DFT code, 6 runs (98 atoms): 143 to 767 s each on 16 vCPUs (AMD EPYC, Intel Xeon).", "levels of the glass in the DFT code, once with HSE06 and twice with dielectric-dependent PBE0, 6 runs (98 atoms): 213 to 556 s each on 16 vCPUs (AMD EPYC, Intel Xeon).", "melt and quench of the insulator on the channel with PET-MAD, 10 runs (275 atoms): 570 to 2,862 s each on 16 vCPUs (AMD EPYC, Intel Xeon).", "r²SCAN relaxation of the stack in the DFT code, 10 runs (365 atoms): 287 to 977 s each on 16 vCPUs (AMD EPYC, Intel Xeon)."]}